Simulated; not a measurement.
{"material": "HfGe₂ on ZnTe(001)", "family": "semiconductors under one contact", "design": {"semiconductor": "ZnTe", "face": "(001)", "contact": "HfGe2"}, "name": "HfGe₂ on ZnTe(001)", "semiconductor": "ZnTe", "semiconductor_face": "(001)", "contact": "HfGe2", "contact_structure": "C49", "contact_space_group": "Cmcm", "spin": "none, so any magnetic order is left out", "terminating_element": null, "segregated_element": null, "method": "Periodic cells of alternating semiconductor and contact, each with two interfaces and its own orientation of the contact, which takes the strain. The learned potential PET-MAD chose each cell's endings and arrangement. Our DFT code then relaxed all but the semiconductor's middle in r²SCAN (PAW, 480 eV). A barrier joins r²SCAN's Fermi level to the bulk's HSE06 band edges through the electrostatic potential in that middle, with spin–orbit coupling in the valence edge. It and the interface energy are means of the cell's two interfaces. The interface energy is against the bulk semiconductor and the strained contact, whose strain energy is the learned potential's, at the chemical potentials given, which are in the middle of any range that is left free, and against the pure element for any added atoms. That with no reservoir has each cell at the potentials that favour it least, of those that the two crystals allow. A relaxation has settled once its forces are under 0.12 eV/Å and the next step promises under 0.03 eV, or once they are under 0.35 eV/Å and two steps have gained under 0.03 eV.", "check_against_measurements": {"summary": "The calculated electron barriers were compared with 84 published values, for cleanly laid metals and a few silicides on 16 semiconductors, and their difference between two semiconductors under one contact was 0.42 eV off (root mean square), or 0.38 eV without two partly finished cases. Diamond, SiC, GaN and ZnO were then set aside, as their barriers had been 0.6 to 1.2 eV off in separate checks of changing the contact, and on the other eleven it was 0.30 eV off, against 0.58 eV for predicting none, with barriers that were 0.16 eV too low on average, and nearly 0.4 eV on ZnS, ZnTe and CdTe. The difference between two contacts on one III–V crystal was worse than predicting none, and so was that between two nitrides or other such compounds on Si or Ge. On Ge, counting a later comparison, six of the seven contacts that were calculated under 0.35 eV measure 0.49 to 0.60. The ordered alloys, InAs, GaSb, AlSb, AlP, BP, BAs, BeTe, CdSe, the polar faces of CdS, compound contacts on any of these but Si and Ge, hole barriers, interface energies and the effect of changing the face are unchecked.", "properties": {"electron barrier": {"bar": "missed, with an error in a change of 0.42 eV, against a bar of 0.40 and 1.50 for predicting no change, once two partly finished cases are counted", "least_change_taken_as_resolved": "0.45 eV"}}, "failed": {"a barrier's change between two contacts on one III–V crystal": "an error in a change of 0.22 eV, against a bar of 0.40 and 0.17 for predicting no change", "a barrier's change between two nitrides or other such compounds on Si or Ge": "an error in a change of 0.36 eV, against a bar of 0.40 and 0.26 for predicting no change"}}, "notes": ["with one cell, the barrier is that of the arrangement found, and another search could give a different one", "every interface is clean and at 0 K; the search lets the outer 3 to 4 Å of each crystal mix, which for a reactive metal can take up most or all of the contact, as that may be only 11 Å thick", "the search is short and can miss the lowest arrangement, and the barriers have no image lowering or band bending", "the k-mesh is shifted to leave out the zone's centre, so states at a band's very edge aren't sampled; a negative barrier means that the Fermi level lies in the band, and its size is rough", "VASP supplied the band edges' small steps from the k-mesh to the true extrema, and the spin–orbit shift"], "caution": "Some of these results are doubtful; see the notes after them.", "electron_barrier_eV": 0.9, "hole_barrier_eV": 1.06, "hse06_band_gap_eV": 1.96, "interface_energy_J_per_m2": 0.41, "interface_energy_with_no_reservoir_J_per_m2": 1.19, "values_are": "means over the cells", "cells_without_a_result": 0, "barrier_standard_error_eV": 0.31, "barrier_standard_error_is": "from the difference between a cell's two interfaces", "chemical_potentials_against_the_elements_eV": {"Zn": -0.57, "Te": -0.57, "Hf": -0.72, "Ge": -0.36}, "cells": [{"contact_face": "(010)", "contact_strains_percent": [3.2, 2.1], "area_angstrom2": 74.8, "formula": "Ge39Hf25Te34Zn28", "electron_barrier_eV": 0.9, "hole_barrier_eV": 1.06, "interface_energy_J_per_m2": 0.41, "rough_electron_barriers_at_the_semiconductors_upper_and_lower_faces_from_the_field_in_its_middle_eV": [1.22, 0.59], "k_mesh": [4, 4, 1], "largest_force_eV_per_angstrom": 0.059, "relaxation_settled": true, "thickest_mixed_layer_angstrom": 0.0, "contact_atoms": 64, "contact_atoms_over_3.6_angstrom_from_the_semiconductors": 50, "structure_from_the_learned_potential": {"lattice_angstrom": [[8.647, 0.0, 0.0], [0.0, 8.647, 0.0], [0.989, -0.308, 41.572]], "species": ["Hf", "Hf", "Hf", "Hf", "Hf", "Ge", "Ge", "Ge", "Ge", "Ge", "Ge", "Ge", "Ge", "Ge", "Hf", "Hf", "Hf", "Hf", "Hf", "Te", "Te", "Te", "Te", "Zn", "Zn", "Zn", "Zn", "Te", "Te", "Te", "Te", "Zn", "Zn", "Zn", "Zn", "Te", "Te", "Te", "Te", "Zn", "Zn", "Zn", "Zn", "Te", "Te", "Te", "Te", "Zn", "Zn", "Zn", "Zn", "Te", "Te", "Te", "Te", "Zn", "Zn", "Zn", "Zn", "Te", "Te", "Te", "Te", "Zn", "Zn", "Zn", "Zn", "Te", "Te", "Te", "Te", "Zn", "Zn", "Zn", "Zn", "Te", "Te", "Te", "Te", "Te", "Te", "Hf", "Hf", "Hf", "Hf", "Hf", "Ge", "Ge", "Ge", "Ge", "Ge", "Ge", "Ge", "Ge", "Ge", "Ge", "Hf", "Hf", "Hf", "Hf", "Hf", "Ge", "Ge", "Ge", "Ge", "Ge", "Ge", "Ge", "Ge", "Ge", "Ge", "Hf", "Hf", "Hf", "Hf", "Hf", "Ge", "Ge", "Ge", "Ge", "Ge", "Ge", "Ge", "Ge", "Ge", "Ge"], "cartesian_positions_angstrom": [[3.736, 0.824, -15.25], [0.245, 7.701, -15.226], [5.449, 6.012, -15.225], [7.184, 2.548, -15.22], [1.997, 4.249, -15.229], [1.119, 1.682, -14.567], [2.83, 6.833, -14.534], [6.317, 8.608, -14.476], [4.691, 3.453, -14.369], [7.972, 5.113, -14.315], [2.917, 2.481, -12.736], [4.536, 7.678, -12.684], [8.106, 0.914, -12.632], [1.04, 6.087, -12.46], [1.992, 8.585, -12.501], [3.631, 5.09, -12.413], [0.371, 3.496, -12.38], [5.508, 1.684, -12.382], [7.108, 6.891, -12.382], [6.155, 4.294, -10.874], [2.106, 4.005, -9.948], [6.407, 8.632, -9.978], [2.14, 8.555, -9.748], [4.506, 4.19, -8.595], [8.568, 0.198, -8.488], [4.333, 8.523, -8.353], [0.436, 4.53, -8.094], [4.347, 6.318, -6.933], [4.368, 2.117, -6.923], [-0.036, 6.696, -6.854], [-0.02, 2.271, -6.872], [6.486, 2.162, -5.35], [6.486, 6.486, -5.35], [2.162, 2.162, -5.35], [2.162, 6.486, -5.35], [6.486, 4.324, -3.822], [6.486, 8.647, -3.822], [2.162, 4.324, -3.822], [2.162, 8.647, -3.822], [0.0, 0.0, -2.293], [0.0, 4.324, -2.293], [4.324, 0.0, -2.293], [4.324, 4.324, -2.293], [0.0, 2.162, -0.764], [0.0, 6.486, -0.764], [4.324, 2.162, -0.764], [4.324, 6.486, -0.764], [2.162, 6.486, 0.764], [2.162, 2.162, 0.764], [6.486, 6.486, 0.764], [6.486, 2.162, 0.764], [2.162, 8.647, 2.293], [2.162, 4.324, 2.293], [6.486, 8.647, 2.293], [6.486, 4.324, 2.293], [4.324, 4.324, 3.822], [4.324, 0.0, 3.822], [8.647, 4.324, 3.822], [8.647, 0.0, 3.822], [4.324, 6.486, 5.35], [4.324, 2.162, 5.35], [8.647, 6.486, 5.35], [8.647, 2.162, 5.35], [6.47, 2.07, 6.829], [6.5, 6.547, 6.889], [2.184, 2.034, 6.909], [2.146, 6.576, 6.905], [6.689, 0.039, 8.455], [6.453, 4.262, 8.343], [1.964, -0.005, 8.552], [2.185, 4.329, 8.449], [4.324, 7.998, 9.153], [4.322, 5.372, 9.554], [8.601, 4.858, 9.675], [5.744, 6.836, 10.922], [8.27, 6.68, 11.407], [2.223, 5.654, 13.523], [7.279, 3.877, 13.527], [3.843, 2.217, 13.539], [0.4, 0.591, 13.565], [5.477, 7.454, 13.582], [8.198, 6.518, 14.676], [1.261, 3.121, 14.821], [2.926, 8.293, 14.822], [4.735, 4.784, 14.825], [6.437, 1.371, 14.83], [6.457, 5.687, 16.853], [7.31, 8.265, 16.852], [1.236, 7.404, 16.862], [0.388, 4.834, 16.866], [4.701, 0.495, 16.886], [3.848, 6.55, 16.884], [2.988, 3.953, 16.895], [8.17, 2.231, 16.892], [2.115, 1.372, 16.901], [5.577, 3.087, 16.907], [3.843, 2.223, 19.055], [7.309, 3.969, 19.032], [5.587, 7.41, 19.025], [2.106, 5.685, 19.029], [0.381, 0.482, 19.026], [4.712, 4.825, 19.702], [8.17, 6.549, 19.712], [6.443, 1.359, 19.7], [2.982, 8.271, 19.703], [1.248, 3.088, 19.703], [2.978, 3.963, 21.436], [6.436, 5.693, 21.446], [4.71, 0.498, 21.438], [1.251, 7.423, 21.446], [8.168, 2.233, 21.437], [3.84, 6.55, 22.09], [7.305, 8.286, 22.085], [5.577, 3.098, 22.082], [2.112, 1.369, 22.088], [0.383, 4.828, 22.086], [2.111, 5.687, 24.229], [5.577, 7.42, 24.219], [3.847, 2.229, 24.207], [0.381, 0.5, 24.223], [7.304, 3.963, 24.23], [4.711, 4.82, 24.241], [8.173, 6.552, 24.244], [6.439, 1.378, 24.237], [2.978, 8.283, 24.233], [1.25, 3.108, 24.239]]}, "structure_relaxed_in_r2scan": {"lattice_angstrom": [[8.647, 0.0, 0.0], [0.0, 8.647, 0.0], [0.991, -0.313, 41.624]], "species": ["Hf", "Hf", "Hf", "Hf", "Hf", "Ge", "Ge", "Ge", "Ge", "Ge", "Ge", "Ge", "Ge", "Ge", "Hf", "Hf", "Hf", "Hf", "Hf", "Te", "Te", "Te", "Te", "Zn", "Zn", "Zn", "Zn", "Te", "Te", "Te", "Te", "Zn", "Zn", "Zn", "Zn", "Te", "Te", "Te", "Te", "Zn", "Zn", "Zn", "Zn", "Te", "Te", "Te", "Te", "Zn", "Zn", "Zn", "Zn", "Te", "Te", "Te", "Te", "Zn", "Zn", "Zn", "Zn", "Te", "Te", "Te", "Te", "Zn", "Zn", "Zn", "Zn", "Te", "Te", "Te", "Te", "Zn", "Zn", "Zn", "Zn", "Te", "Te", "Te", "Te", "Te", "Te", "Hf", "Hf", "Hf", "Hf", "Hf", "Ge", "Ge", "Ge", "Ge", "Ge", "Ge", "Ge", "Ge", "Ge", "Ge", "Hf", "Hf", "Hf", "Hf", "Hf", "Ge", "Ge", "Ge", "Ge", "Ge", "Ge", "Ge", "Ge", "Ge", "Ge", "Hf", "Hf", "Hf", "Hf", "Hf", "Ge", "Ge", "Ge", "Ge", "Ge", "Ge", "Ge", "Ge", "Ge", "Ge"], "cartesian_positions_angstrom": [[3.735, 0.807, -15.257], [0.242, 7.695, -15.239], [5.444, 6.017, -15.287], [7.178, 2.548, -15.27], [1.978, 4.266, -15.24], [1.11, 1.675, -14.632], [2.86, 6.843, -14.596], [6.311, 8.597, -14.532], [4.722, 3.489, -14.358], [7.908, 5.062, -14.304], [2.892, 2.492, -12.785], [4.551, 7.645, -12.726], [8.079, 0.903, -12.707], [1.067, 6.038, -12.574], [1.984, 8.577, -12.483], [3.661, 5.093, -12.372], [0.33, 3.454, -12.327], [5.471, 1.653, -12.358], [7.139, 6.887, -12.338], [6.168, 4.258, -10.825], [2.109, 4.065, -9.952], [6.402, 8.621, -9.977], [2.145, 8.498, -9.734], [4.488, 4.166, -8.584], [8.572, 0.226, -8.505], [4.338, 8.506, -8.342], [0.422, 4.56, -8.107], [4.349, 6.305, -6.92], [4.365, 2.097, -6.911], [-0.038, 6.716, -6.848], [-0.02, 2.292, -6.876], [6.486, 2.162, -5.35], [6.486, 6.486, -5.35], [2.162, 2.162, -5.35], [2.162, 6.486, -5.35], [6.486, 4.324, -3.822], [6.486, 8.647, -3.822], [2.162, 4.324, -3.822], [2.162, 8.647, -3.822], [0.0, 0.0, -2.293], [0.0, 4.324, -2.293], [4.324, 0.0, -2.293], [4.324, 4.324, -2.293], [0.0, 2.162, -0.764], [0.0, 6.486, -0.764], [4.324, 2.162, -0.764], [4.324, 6.486, -0.764], [2.162, 6.486, 0.764], [2.162, 2.162, 0.764], [6.486, 6.486, 0.764], [6.486, 2.162, 0.764], [2.162, 8.647, 2.293], [2.162, 4.324, 2.293], [6.486, 8.647, 2.293], [6.486, 4.324, 2.293], [4.324, 4.324, 3.822], [4.324, 0.0, 3.822], [8.647, 4.324, 3.822], [8.647, 0.0, 3.822], [4.324, 6.486, 5.35], [4.324, 2.162, 5.35], [8.647, 6.486, 5.35], [8.647, 2.162, 5.35], [6.46, 2.058, 6.835], [6.502, 6.536, 6.902], [2.196, 2.02, 6.911], [2.141, 6.563, 6.905], [6.691, 0.038, 8.455], [6.45, 4.249, 8.345], [1.972, -0.011, 8.542], [2.213, 4.316, 8.441], [4.331, 8.001, 9.171], [4.333, 5.392, 9.558], [8.62, 4.872, 9.641], [5.761, 6.827, 10.988], [8.287, 6.674, 11.364], [2.222, 5.646, 13.532], [7.272, 3.885, 13.535], [3.845, 2.216, 13.516], [0.402, 0.594, 13.563], [5.475, 7.454, 13.601], [8.203, 6.534, 14.706], [1.259, 3.109, 14.85], [2.928, 8.293, 14.851], [4.724, 4.777, 14.858], [6.441, 1.389, 14.86], [6.46, 5.698, 16.862], [7.314, 8.261, 16.858], [1.23, 7.402, 16.874], [0.375, 4.836, 16.87], [4.701, 0.497, 16.891], [3.843, 6.549, 16.886], [2.985, 3.955, 16.904], [8.17, 2.232, 16.901], [2.114, 1.371, 16.903], [5.574, 3.084, 16.911], [3.843, 2.225, 19.048], [7.306, 3.966, 19.028], [5.583, 7.414, 19.022], [2.106, 5.69, 19.026], [0.38, 0.488, 19.026], [4.708, 4.827, 19.671], [8.167, 6.551, 19.679], [6.441, 1.361, 19.668], [2.979, 8.278, 19.67], [1.248, 3.09, 19.673], [2.978, 3.957, 21.461], [6.437, 5.685, 21.467], [4.711, 0.492, 21.463], [1.251, 7.419, 21.466], [8.17, 2.226, 21.462], [3.839, 6.548, 22.118], [7.304, 8.28, 22.114], [5.572, 3.088, 22.114], [2.119, 1.363, 22.126], [0.388, 4.825, 22.112], [2.113, 5.679, 24.253], [5.586, 7.404, 24.235], [3.844, 2.239, 24.255], [0.372, 0.504, 24.25], [7.304, 3.958, 24.242], [4.71, 4.813, 24.256], [8.182, 6.546, 24.26], [6.426, 1.366, 24.26], [2.983, 8.276, 24.253], [1.243, 3.105, 24.256]]}}], "notes_on_the_results": {"notes": ["in cell 1 the two interfaces together are rich in the semiconductor's anions, as the search could choose among a face's endings and add atoms; a real contact with fewer to draw on could have another barrier", "the search could add or remove atoms at the chemical potentials given, as if from a reservoir, and the interface energy includes what that gained; had the two crystals been their only source, with pure elements left over, the same cells would give 1.19 J/m², or less if those elements reacted in turn", "the calculated gap is 0.2 to 0.4 eV narrower than the measured one"]}, "run_times": ["structure search with the learned potential PET-MAD (126 atoms): 997 s on 16 vCPUs (AMD EPYC).", "r²SCAN relaxation in our DFT code (126 atoms): 346 s on 16 vCPUs (AMD EPYC).", "r²SCAN single point in our DFT code (126 atoms): 428 s on 60 vCPUs (AMD EPYC)."]}